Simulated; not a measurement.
{"formula": "Y6C3Te", "space_group": "P2_1/m", "property": "Bader charges", "method": {"name": "r²SCAN, with Bader's analysis of the density", "program": "our DFT code", "known_error": "In our tests on over 100 crystals, our DFT code's and VASP's mean charges of an element differed by 0.01 e in the median, and by about 0.3 e at most, in perchlorates, where our DFT code's match a calculation with all the electrons."}, "notes": ["Sites are numbered by element in the order of the structure's list, and are given only where an element's atoms differ by 0.05 e or more.", "A range is over the atoms of one site, which the magnetic order or its distortion makes unlike.", "A Bader charge is not an oxidation state: in a salt it's usually smaller, and in an alloy it also counts how the atoms share the space.", "Our own script averages the atoms' charges, and gives any maximum of the density on a bond between two like atoms of a non-metal or metalloid to those atoms.", "Electrons between the atoms, as in an electride, count as an atom's unless the density has a maximum there.", "The values leave out spin–orbit coupling.", "The remaining notes are on the crystal's structure and ground state.", "r²SCAN can give a metal moments that are too large, or that the real one lacks, and can choose the wrong order."], "caution": "The crystal's structure or ground state is in some doubt; see the notes after the results.", "structure": {"cell": {"a": 11.128, "b": 3.703, "c": 11.307, "beta": 108.3}, "sites": [["Y", "2e", 0.0373, 0.25, 0.3812], ["Y", "2e", 0.2588, 0.25, 0.665], ["Y", "2e", 0.4529, 0.25, 0.2396], ["Y", "2e", 0.6309, 0.25, 0.0548], ["Y", "2e", 0.6831, 0.25, 0.5689], ["Y", "2e", 0.8455, 0.25, 0.8674], ["C", "2e", 0.2402, 0.25, 0.2745], ["C", "2e", 0.4639, 0.25, 0.8573], ["C", "2e", 0.8526, 0.25, 0.4748], ["Te", "2e", 0.12, 0.25, 0.8749]], "relaxed_in": "r²SCAN", "starting_structure": "a calculated one from the Alexandria database"}, "values": {"mean_charges_e": {"Y": 1.47, "C": -2.42, "Te": -1.6}, "charges_of_unlike_sites_e": {"Y1": 1.73, "Y2": {"from": 1.26, "to": 1.38}, "Y3": {"from": 1.23, "to": 1.35}, "Y4": 1.56, "Y5": 1.37, "Y6": 1.57, "C1": -2.38, "C2": -2.43, "C3": -2.44}, "mean_basin_volumes_Å3": {"Y": 19.0, "C": 22.2, "Te": 41.0}}, "ground_state": {"method": "r²SCAN", "program": "our DFT code", "energy_above_hull_meV_per_atom": 56, "magnetic_order": "ferrimagnetic", "kind_of_order_is_decided_in_this_method": false}, "notes_on_the_results": {"notes": ["The remaining notes are on the crystal's structure and ground state.", "The magnetic order is undecided, since the lowest states are too close to rank with confidence.", "In its magnetic order, a distortion shifts atoms by up to 0.01 Å, which is averaged out in the structure that is given."]}, "run_times": {"this_property": ["Our DFT code, r²SCAN single point with Bader charges, with its SCF unconverged (40 atoms, 108 k-points, spin-polarised): 9.8 min on 16 vCPUs (AMD EPYC).", "Our DFT code, r²SCAN single point with Bader charges (40 atoms, 108 k-points, spin-polarised): 23 min on 32 vCPUs (AMD EPYC).", "Together these used 15 vCPU-hours."]}}